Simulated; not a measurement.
{"formula": "CrTiMoO6", "space_group": "P4_2nm", "property": "phonon spectrum", "method": {"name": "harmonic phonons by finite displacements in r²SCAN+U", "program": "The DFT code for the forces and phonopy 4.13 for the interpolation, with our own scripts for the force constants and sums", "known_error": "In our tests of r²SCAN on magnetic insulators, mostly with a U, the highest optical frequency at Γ, without any longitudinal shift, was typically 1% from the measured one and at worst 35% (17 crystals), and the entropy, which lacks the spins' part, up to 22% too low (4)."}, "notes": ["The force constants are from frozen waves at 6 distinct wavevectors, on a superlattice that is at least 9 Å across.", "The LO–TO splitting is from Born charges and ε∞ found by perturbation theory with PBEsol+U, on the crystal as relaxed in PBEsol+U, with a U of 2.8 eV on Cr and 4.38 eV on Mo, so the longitudinal modes and the highest frequency are less sure than the rest.", "On a superlattice under 10 Å across the displacements may be off by 5% or more, since it has few of the long waves on which they rest.", "The sums over the modes are given whether or not the crystal survives to each temperature, and leave out anharmonicity, thermal expansion and the spins' part.", "An instability between the calculated wavevectors could be missed, as could a weak one to a uniform strain.", "The Debye temperature is that of a Debye spectrum with the same mean frequency, and can lie far from the usual one, which rests on the sound waves.", "The dispersion's lines are in the reciprocal axes of the conventional cell, and run from Γ up to the wave that doubles the primitive cell. A point with * is interpolated, which is least sure for the lowest branches, and can make a real mode imaginary. At ζ = 0 the longitudinal modes have their shift for that direction. On a superlattice under 10 Å across, a low mode with * can be off by half or more, as one was in our test of HfVGe.", "The remaining notes are on the crystal's structure and ground state.", "The gap in r²SCAN+U may be too narrow, but a U on Mo or W can also open a gap in a crystal that is really a metal.", "r²SCAN+U can choose the wrong magnetic order, or give one to a crystal that really has none."], "values": {"has_imaginary_modes": false, "highest_frequency_cm-1": 800, "optical_frequencies_at_gamma_cm-1": [64, 64, 153, 174, 174, 179, 226, 237, 237, 260, 265, 266, 266, 299, 299, 307, 317, 317, 322, 347, 347, 347, 370, 375, 375, 388, 395, 401, 401, 430, 452, 452, 468, 475, 475, 514, 516, 516, 525, 531, 549, 549, 588, 588, 602, 612, 675, 702, 713, 769, 800], "frequencies_at_zone_boundary_cm-1": {"A": [54, 54, 109, 109, 162, 162, 178, 189, 234, 234, 246, 254, 254, 260, 260, 263, 279, 279, 279, 288, 303, 308, 328, 329, 331, 380, 380, 403, 404, 417, 417, 429, 441, 441, 455, 455, 475, 479, 497, 497, 497, 514, 514, 514, 566, 566, 596, 596, 672, 702, 743, 758, 761, 770], "M": [56, 56, 99, 99, 127, 127, 179, 179, 204, 204, 244, 244, 266, 266, 281, 281, 310, 310, 323, 323, 328, 328, 344, 344, 350, 350, 354, 354, 384, 384, 402, 402, 426, 426, 476, 476, 482, 482, 486, 486, 510, 510, 521, 521, 566, 566, 598, 598, 687, 687, 750, 750, 768, 768], "Z": [60, 60, 86, 86, 128, 128, 161, 161, 180, 180, 234, 234, 260, 260, 268, 268, 307, 307, 318, 318, 319, 319, 342, 342, 377, 377, 384, 384, 418, 418, 420, 420, 442, 442, 473, 473, 479, 479, 513, 513, 532, 532, 552, 552, 587, 587, 601, 601, 680, 680, 716, 716, 787, 787], "X": [75, 75, 164, 164, 180, 180, 194, 194, 207, 207, 208, 208, 263, 263, 265, 265, 275, 275, 302, 302, 325, 325, 337, 337, 363, 363, 381, 381, 397, 397, 415, 415, 438, 438, 468, 468, 492, 492, 517, 517, 529, 529, 541, 541, 585, 585, 616, 616, 676, 676, 730, 730, 785, 785], "R": [89, 89, 170, 170, 176, 176, 184, 184, 201, 201, 229, 229, 243, 243, 275, 275, 290, 290, 310, 310, 316, 316, 327, 327, 335, 335, 392, 392, 397, 397, 421, 421, 435, 435, 474, 474, 500, 500, 511, 511, 533, 533, 543, 543, 579, 579, 616, 616, 667, 667, 755, 755, 765, 765]}, "dispersion_cm-1": {"(ζ, 0, 0)": {"ζ = 0": [0, 0, 0, 64, 78, 153, 174, 175, 179, 226, 237, 260, 265, 265, 266, 295, 299, 307, 312, 317, 322, 343, 347, 347, 353, 370, 375, 388, 390, 395, 401, 421, 430, 452, 452, 468, 475, 494, 514, 516, 525, 531, 533, 549, 581, 588, 602, 612, 675, 702, 713, 743, 769, 800], "ζ = 1/4*": [67, 86, 112, 116, 135, 163, 177, 178, 188, 221, 225, 235, 243, 260, 262, 271, 287, 309, 319, 320, 333, 336, 340, 341, 360, 363, 369, 382, 387, 409, 410, 424, 434, 447, 455, 457, 484, 494, 509, 518, 523, 534, 538, 545, 582, 583, 607, 621, 681, 692, 712, 753, 763, 796], "ζ = 1/2": [75, 75, 164, 164, 180, 180, 194, 194, 207, 207, 208, 208, 263, 263, 265, 265, 275, 275, 302, 302, 325, 325, 337, 337, 363, 363, 381, 381, 397, 397, 415, 415, 438, 438, 468, 468, 492, 492, 517, 517, 529, 529, 541, 541, 585, 585, 616, 616, 676, 676, 730, 730, 785, 785]}, "(ζ, ζ, 0)": {"ζ = 0": [0, 0, 0, 64, 78, 153, 174, 175, 179, 226, 237, 260, 265, 265, 266, 295, 299, 307, 312, 317, 322, 343, 347, 347, 353, 370, 375, 388, 390, 395, 401, 421, 430, 452, 452, 468, 475, 494, 514, 516, 525, 531, 533, 549, 581, 588, 602, 612, 675, 702, 713, 743, 769, 800], "ζ = 1/4*": [74, 77, 88, 117, 164, 171, 179, 195, 205, 213, 230, 234, 239, 259, 273, 274, 290, 304, 308, 311, 320, 324, 331, 350, 357, 363, 378, 386, 392, 404, 406, 409, 425, 449, 461, 466, 481, 490, 501, 510, 520, 521, 528, 558, 566, 581, 595, 619, 670, 692, 727, 754, 778, 788], "ζ = 1/2": [56, 56, 99, 99, 127, 127, 179, 179, 204, 204, 244, 244, 266, 266, 281, 281, 310, 310, 323, 323, 328, 328, 344, 344, 350, 350, 354, 354, 384, 384, 402, 402, 426, 426, 476, 476, 482, 482, 486, 486, 510, 510, 521, 521, 566, 566, 598, 598, 687, 687, 750, 750, 768, 768]}, "(0, 0, ζ)": {"ζ = 0": [0, 0, 0, 64, 64, 153, 174, 174, 179, 226, 237, 237, 265, 266, 266, 299, 299, 307, 317, 317, 322, 346, 347, 347, 363, 370, 375, 375, 388, 401, 401, 430, 452, 452, 468, 475, 475, 488, 516, 516, 525, 531, 549, 549, 588, 588, 602, 607, 675, 676, 707, 713, 769, 800], "ζ = 1/4*": [44, 44, 68, 68, 84, 157, 157, 160, 191, 207, 230, 230, 260, 278, 278, 286, 293, 293, 308, 321, 321, 344, 344, 350, 360, 377, 377, 383, 403, 408, 408, 427, 448, 448, 472, 474, 474, 486, 514, 514, 529, 532, 551, 551, 587, 587, 600, 605, 677, 679, 709, 716, 775, 796], "ζ = 1/2": [60, 60, 86, 86, 128, 128, 161, 161, 180, 180, 234, 234, 260, 260, 268, 268, 307, 307, 318, 318, 319, 319, 342, 342, 377, 377, 384, 384, 418, 418, 420, 420, 442, 442, 473, 473, 479, 479, 513, 513, 532, 532, 552, 552, 587, 587, 601, 601, 680, 680, 716, 716, 787, 787]}}, "density_of_states": {"bin_width_cm-1": 40, "percent_of_modes": [0, 2, 3, 3, 8, 7, 6, 9, 8, 6, 8, 6, 8, 6, 5, 3, 2, 2, 3, 4]}, "mean_frequency_cm-1": 395, "mean_frequency_by_element_cm-1": {"Cr": 313, "Ti": 271, "Mo": 239, "O": 455}, "debye_temperature_of_the_mean_frequency_K": 758, "widest_gap_cm-1": 35, "branch_groups": [{"branches": 48, "range_cm-1": [0, 624], "kinetic_energy_percent": {"O": 63, "Cr": 12, "Mo": 12, "Ti": 12}}, {"branches": 6, "range_cm-1": [659, 800], "kinetic_energy_percent": {"O": 93}}], "zero_point_energy_meV_per_atom": 73.4, "vibrational_free_energy_meV_per_atom": {"50 K": 73, "100 K": 73, "200 K": 66, "298 K": 53, "600 K": -22, "1000 K": -175}, "vibrational_entropy_J_per_K_mol_atoms": {"50 K": 0.6, "100 K": 2.9, "200 K": 9.5, "298 K": 16.0, "600 K": 30.6, "1000 K": 42.7}, "isochoric_heat_capacity_J_per_K_mol_atoms": {"50 K": 1.5, "100 K": 5.7, "200 K": 13.8, "298 K": 18.3, "600 K": 22.9, "1000 K": 24.2}, "isochoric_specific_heat_at_298_K_J_per_g_K": 0.564, "mean_on_site_force_constant_N_per_m": {"Cr": 346, "Ti": 269, "Mo": 451, "O": 222}, "rms_displacement_along_one_axis_at_298_K_Å": {"Cr": 0.055, "Ti": 0.079, "Mo": 0.063, "O": 0.069}, "rms_displacement_along_one_axis_at_0_K_Å": {"Cr": 0.035, "Ti": 0.043, "Mo": 0.033, "O": 0.053}, "rms_displacement_by_axis_at_298_K_Å": {"Cr": {"c": 0.052, "perpendicular to c": 0.056}, "Ti": {"c": 0.076, "perpendicular to c": 0.08}, "Mo": {"c": 0.059, "perpendicular to c": 0.065}, "O": {"c": 0.065, "perpendicular to c": 0.071}}}, "structure": {"cell": {"a": 4.568, "c": 9.087}, "sites": [["Cr", "2a", 0, 0, 0], ["Ti", "2a", 0, 0, 0.3379], ["Mo", "2a", 0, 0, 0.667], ["O", "4c", 0.1961, 0.1961, 0.4954], ["O", "4c", 0.1963, 0.1963, 0.8331], ["O", "4c", 0.2014, 0.2014, 0.1662]], "relaxed_in": "r²SCAN+U (U = 1 eV on Cr, 1.4 eV on Ti and 2.7 eV on Mo)", "starting_structure": "a calculated one from the Alexandria database"}, "ground_state": {"method": "r²SCAN+U", "program": "dft", "energy_above_hull_meV_per_atom": 10, "magnetic_order": "ferromagnetic"}, "notes_on_the_results": {"notes": ["The optical frequencies at Γ are without the shift of the longitudinal modes, which takes none above the highest.", "The zone's boundary is listed only where a wave doubles the cell. The softest mode there has 45% of its kinetic energy on Ti and 45% on Mo, and moves the atoms mostly perpendicular to c. Ti moves furthest.", "The forces are those of its calculated ferromagnetic order at 0 K."]}, "run_times": {"this_property": ["r²SCAN+U single point (18 atoms, 128 k-points, spin-polarised): 40 s on 4 vCPUs (AMD EPYC).", "r²SCAN+U single point, 73 runs (spin-polarised): from 17 s (18 atoms, 128 k-points) to 78 s (36 atoms, 64 k-points) on 16 vCPUs, summing to 65 min.", "PBEsol+U single point, 6 runs (18 atoms, spin-polarised): from 10 s (32 k-points, light settings) to 38 s (256 k-points) on 4 vCPUs (AMD EPYC), summing to 2.1 min.", "PBEsol+U search for the lowest filling of the orbitals, 2 runs (18 atoms, 18 k-points, spin-polarised, light settings): 9 to 67 s each on 4 vCPUs (AMD EPYC).", "PBEsol+U relaxation (18 atoms, 100 k-points, spin-polarised, 7 steps): 15 s on 16 vCPUs (AMD EPYC).", "PBEsol+U single point with band energies (18 atoms, 192 k-points, bands at 73 k-points, spin-polarised): 19 s on 16 vCPUs (AMD EPYC).", "PBEsol+U single point with band energies (18 atoms, 192 k-points, bands at 11 k-points, spin-polarised): 36 s on 4 vCPUs (AMD EPYC).", "PBEsol+U DFPT permittivity and Born charges with their ground state (18 atoms, 128 k-points, further k-points of its own for the field's response, spin-polarised): 44 s on 16 vCPUs (AMD EPYC).", "phonopy, phonon spectrum and thermal properties from given force constants (18 atoms): 3 s on 4 vCPUs (AMD EPYC).", "phonopy, phonon density of states from given force constants (18 atoms): 2 s on 4 vCPUs (AMD EPYC).", "phonopy, phonon dispersion from given force constants (18 atoms): 2 s on 4 vCPUs (AMD EPYC).", "Together these used 18 vCPU-hours."]}}